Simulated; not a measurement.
{"material": "amorphous SiO₂/largely crystalline HfO₂ with an oxide layer of 50% Lu and 50% Mg", "family": "dipole layers between amorphous silica and largely crystalline hafnia", "design": {"dopant": "Mg", "codopant": "Lu", "share": 50}, "added_cations_1e14_per_cm2": {"Lu": 3.63, "Mg": 3.63}, "method": "Learned potentials made this structure. NEP89 quenched the two films, and PET-MAD relaxed them, and then, with every mass set to 25 u, melted the middle of the stack at 5000 K, held it at 3200 K for 4.5 ps, cooled it to 1400 K in 9 ps and then to 100 K, and relaxed it. r²SCAN at 500 eV (PAW, Γ point, dipole correction) then relaxed it for up to 12 steps, towards 0.12 eV/Å. Atoms tagged 0 stayed where the potentials put them, and those tagged 2 moved as one body. The undoped stacks' and crystalline oxides' values were calculated beforehand in the DFT code, with the same PAW files. A threshold shift is the vacuum step of a blank, which is the same stack with a layer of HfO₂, less this stack's.", "check_against_measurements": "This method missed its check: for six elements, differences between mean shifts were 0.32 V off, where 0.25 was allowed and predicting no change gives 0.44. That supports a large change's direction, and not its size. The other quantities are unchecked. No measured shift was compared for Lu.", "limits": "There is no silicon channel, gate metal or fixed charge, and the layer was put at the interface by hand. The potentials have no explicit long-range electrostatics. PET-MAD's energies favour large dipoles more than r²SCAN's do, so it probably exaggerates differences between layers. The slab's free faces can set its gap. The melt's height is fixed by an assumed volume for each oxide, which the added thickness mostly repeats.", "note": "This is one small glass. Its step scatters from glass to glass by 0.6 to 1.2 V, depending on the layer, so only the mean of many is a prediction. A state's shares are as the DFT code divides it among the atoms, and another division would give other shares.", "zero_of_the_shifts": "The blank only adds HfO₂ to HfO₂, which should shift nothing, yet its vacuum step lies 0.26 ± 0.05 V from that of the stack with no layer, for an unknown cause. So the zero of these shifts is unsure by about that much, and those from the blank were mostly more negative than the measured ones.", "threshold_shift_of_all_cells_V": {"mean": -0.289, "standard_error": 0.077, "cells": 128, "mean_from_the_stack_with_no_layer": -0.025}, "r2SCAN": {"vacuum_step_hafnia_less_silica_eV": -1.786, "slab_gap_eV": 4.263, "highest_filled_state_shares": {"O": 0.82, "Si": 0.02, "Hf": 0.01, "Mg": 0.0, "Lu": 0.14}, "lowest_empty_state_shares": {"O": 0.4, "Si": 0.0, "Hf": 0.6, "Mg": 0.0, "Lu": 0.0}, "threshold_shift_V": 0.096, "largest_force_left_eV_per_angstrom": 0.082, "dopants": {"Lu": {"effective_coordination_number": 6.06, "oxygen_bond_angstrom": 2.253, "share_of_its_oxygens_on_Si": 0.61, "share_of_its_oxygens_on_Hf": 0.57}, "Mg": {"effective_coordination_number": 3.83, "oxygen_bond_angstrom": 1.994, "share_of_its_oxygens_on_Si": 0.73, "share_of_its_oxygens_on_Hf": 0.47}}, "Si_O_Si_bridges": 39, "oxygens_on_one_Si": 18, "O_O_bonds": 0}, "structure_from_the_learned_potentials": {"cell_angstrom": [10.5, 10.5, 29.0], "elements": "O O O O O O O O O Si O O Si Si O Si Si Si O O O O O O O Si O O O O O Si O O O O O O O O O O Si Si Si O Si O O O Si O O O Si Si O O Si Si Si O Si O Si Si O O Si O Si Si O Hf O O O O O O O Hf Hf O O O Hf Hf O Hf O O O Hf Hf O Hf O O O Hf O O O O O O Hf O O O O Hf O O Hf O Hf Hf O O O O Hf O Hf O O O O O Hf O Hf Hf O Hf Hf O Hf O Hf O O O Mg O O Lu O O Mg O Mg Mg O O O O Lu Lu Lu", "tags": "100100010010101110101101110110001101111000110010000000101110111110110000222121121221112121122211111112121211212221111122122112111222221221222122111111111111111111", "positions_angstrom": [[2.261, 2.649, 10.362], [7.977, 2.748, 7.106], [0.426, 9.484, 7.688], [3.834, 9.628, 13.524], [2.584, 2.646, 5.978], [4.185, 0.449, 6.439], [9.515, 9.741, 5.501], [1.746, 5.883, 10.216], [2.039, 4.202, 8.004], [7.746, 1.691, 8.301], [0.033, 7.418, 11.592], [6.371, 1.012, 7.844], [3.175, 2.024, 9.235], [0.568, 9.525, 6.061], [9.82, 3.598, 16.656], [5.063, 4.346, 9.467], [1.408, 6.559, 11.668], [9.56, 9.828, 8.476], [6.347, 10.444, 10.575], [1.297, 8.131, 5.564], [8.689, 6.319, 10.19], [6.32, 8.597, 13.709], [8.597, 4.931, 5.864], [1.201, 5.507, 12.893], [7.54, 2.145, 9.847], [3.092, 9.106, 12.174], [0.085, 3.268, 6.476], [9.009, 8.962, 13.938], [4.93, 4.096, 11.097], [8.351, 9.051, 7.72], [9.152, 0.88, 8.306], [5.559, 10.349, 7.097], [1.759, 3.838, 14.858], [5.239, 4.144, 13.78], [2.138, 6.81, 7.74], [3.997, 0.787, 9.942], [9.582, 9.078, 9.901], [3.858, 2.142, 12.915], [2.537, 7.58, 12.23], [9.245, 4.48, 8.448], [2.243, 1.184, 8.13], [7.773, 6.522, 7.815], [1.429, 5.399, 14.501], [7.81, 8.113, 13.256], [9.147, 3.828, 6.94], [1.614, 5.299, 5.681], [5.069, 3.222, 12.465], [8.038, 7.598, 5.478], [1.598, 0.23, 5.728], [6.657, 4.666, 9.075], [1.607, 3.85, 6.486], [4.051, 5.562, 8.998], [10.165, 6.702, 6.844], [6.602, 9.758, 5.957], [7.202, 1.216, 11.153], [1.216, 6.734, 6.405], [1.806, 10.15, 12.132], [2.276, 7.697, 17.589], [4.95, 9.967, 9.878], [2.69, 1.112, 6.561], [8.342, 3.758, 15.929], [0.2, 5.959, 15.466], [9.192, 7.756, 10.766], [4.129, 9.002, 10.891], [6.136, 9.419, 15.091], [8.066, 5.465, 8.996], [4.427, 3.014, 8.744], [7.924, 8.167, 11.667], [8.619, 6.443, 6.442], [5.19, 9.317, 8.329], [2.451, 5.576, 8.752], [8.099, 9.102, 6.108], [5.692, 3.915, 21.704], [4.223, 7.415, 23.092], [2.927, 2.168, 23.467], [1.834, 2.246, 19.904], [5.369, 9.165, 23.517], [7.149, 5.791, 19.84], [4.474, 2.186, 16.103], [8.222, 3.916, 21.514], [9.501, 9.341, 19.01], [6.809, 5.665, 21.995], [1.558, 2.168, 21.992], [1.682, 0.3, 17.794], [9.686, 5.222, 19.175], [1.928, 4.15, 17.6], [1.56, 9.167, 21.989], [6.227, 5.636, 17.763], [0.12, 2.165, 23.518], [2.862, 0.492, 19.343], [6.035, 0.479, 14.66], [2.928, 9.17, 23.464], [2.926, 5.671, 23.466], [4.222, 0.415, 23.094], [3.0, 3.796, 19.266], [4.591, 4.278, 17.946], [5.796, 2.27, 17.706], [7.364, 2.469, 16.212], [9.834, 1.328, 14.668], [1.787, 9.09, 19.853], [3.912, 0.883, 14.557], [2.973, 7.417, 21.507], [4.27, 9.482, 19.04], [5.367, 5.664, 23.517], [4.87, 7.129, 18.331], [8.177, 5.668, 23.471], [7.038, 3.816, 18.189], [8.478, 3.62, 19.515], [0.442, 3.918, 21.705], [7.078, 9.021, 19.828], [0.444, 7.417, 21.704], [0.121, 9.167, 23.517], [9.473, 7.416, 23.097], [10.054, 7.19, 17.793], [6.988, 2.101, 19.959], [8.61, 7.294, 19.38], [0.18, 9.055, 15.931], [0.288, 5.246, 17.439], [4.221, 3.914, 23.095], [8.223, 0.417, 21.512], [9.427, 1.953, 19.11], [8.179, 2.168, 23.472], [8.224, 7.416, 21.513], [0.72, 9.063, 17.818], [2.309, 5.715, 19.776], [6.81, 2.167, 21.997], [5.316, 5.903, 15.936], [2.004, 0.905, 14.896], [4.2, 1.971, 18.97], [2.972, 0.417, 21.508], [5.694, 0.417, 21.705], [9.475, 0.415, 23.096], [0.444, 0.417, 21.701], [1.558, 5.668, 21.991], [3.183, 7.583, 19.372], [5.369, 2.166, 23.522], [6.81, 9.166, 21.994], [8.215, 0.423, 19.421], [5.696, 7.416, 21.704], [9.472, 3.916, 23.098], [8.178, 9.169, 23.47], [6.0, 8.966, 18.007], [2.97, 3.917, 21.51], [0.12, 5.667, 23.519], [6.346, 2.214, 12.212], [3.767, 7.379, 16.16], [8.401, 0.83, 12.113], [6.648, 0.426, 18.025], [7.865, 1.648, 14.048], [7.402, 7.38, 17.814], [8.212, 3.788, 14.309], [2.36, 1.468, 11.78], [4.838, 9.076, 16.081], [6.73, 5.306, 14.473], [0.728, 2.32, 15.611], [2.777, 6.132, 15.046], [7.325, 9.112, 16.145], [7.97, 6.689, 13.992], [7.859, 5.288, 16.348], [3.833, 4.28, 15.706], [0.328, 10.142, 14.077], [8.996, 7.603, 15.786]]}, "structure_after_r2SCAN": {"cell_angstrom": [10.5, 10.5, 29.0], "elements": "O O O O O O O O O Si O O Si Si O Si Si Si O O O O O O O Si O O O O O Si O O O O O O O O O O Si Si Si O Si O O O Si O O O Si Si O O Si Si Si O Si O Si Si O O Si O Si Si O Hf O O O O O O O Hf Hf O O O Hf Hf O Hf O O O Hf Hf O Hf O O O Hf O O O O O O Hf O O O O Hf O O Hf O Hf Hf O O O O Hf O Hf O O O O O Hf O Hf Hf O Hf Hf O Hf O Hf O O O Mg O O Lu O O Mg O Mg Mg O O O O Lu Lu Lu", "tags": "100100010010101110101101110110001101111000110010000000101110111110110000222121121221112121122211111112121211212221111122122112111222221221222122111111111111111111", "positions_angstrom": [[2.297, 2.61, 10.396], [7.977, 2.748, 7.106], [0.426, 9.484, 7.688], [4.035, 9.427, 13.502], [2.584, 2.646, 5.978], [4.185, 0.449, 6.439], [9.515, 9.741, 5.501], [1.735, 5.859, 10.184], [2.039, 4.202, 8.004], [7.746, 1.691, 8.301], [0.1, 7.381, 11.603], [6.371, 1.012, 7.844], [3.186, 1.996, 9.247], [0.568, 9.525, 6.061], [10.232, 3.384, 16.455], [5.066, 4.331, 9.459], [1.47, 6.512, 11.638], [9.56, 9.828, 8.476], [6.397, 10.417, 10.524], [1.297, 8.131, 5.564], [8.747, 6.299, 10.172], [6.525, 8.292, 13.745], [8.597, 4.931, 5.864], [1.357, 5.378, 12.79], [7.544, 2.171, 9.826], [3.249, 9.001, 12.145], [0.085, 3.268, 6.476], [9.21, 8.861, 13.904], [5.004, 4.013, 11.088], [8.351, 9.051, 7.72], [9.152, 0.88, 8.306], [5.559, 10.349, 7.097], [2.103, 3.665, 14.69], [5.487, 4.029, 13.74], [2.138, 6.81, 7.74], [4.02, 0.751, 9.939], [9.642, 9.04, 9.879], [4.064, 2.023, 12.882], [2.612, 7.51, 12.205], [9.245, 4.48, 8.448], [2.243, 1.184, 8.13], [7.773, 6.522, 7.815], [1.762, 5.221, 14.346], [8.041, 7.953, 13.24], [9.147, 3.828, 6.94], [1.614, 5.299, 5.681], [5.242, 3.126, 12.43], [8.038, 7.598, 5.478], [1.598, 0.23, 5.728], [6.657, 4.666, 9.075], [1.607, 3.85, 6.486], [4.051, 5.562, 8.998], [10.165, 6.702, 6.844], [6.602, 9.758, 5.957], [7.294, 1.157, 11.077], [1.216, 6.734, 6.405], [2.001, 10.077, 12.11], [2.808, 7.339, 17.435], [4.99, 9.948, 9.858], [2.69, 1.112, 6.561], [8.745, 3.522, 15.736], [0.567, 5.761, 15.352], [9.272, 7.724, 10.743], [4.24, 8.918, 10.852], [6.43, 9.208, 15.067], [8.066, 5.465, 8.996], [4.419, 3.001, 8.743], [8.016, 8.126, 11.659], [8.619, 6.443, 6.442], [5.19, 9.317, 8.329], [2.451, 5.576, 8.752], [8.099, 9.102, 6.108], [6.34, 3.58, 21.562], [4.871, 7.081, 22.95], [3.575, 1.834, 23.325], [2.383, 1.913, 19.755], [6.017, 8.83, 23.375], [7.757, 5.464, 19.693], [4.864, 1.988, 15.979], [8.87, 3.582, 21.372], [10.067, 9.064, 18.84], [7.457, 5.33, 21.853], [2.206, 1.833, 21.85], [2.318, -0.088, 17.606], [10.255, 4.875, 18.997], [2.465, 3.89, 17.427], [2.208, 8.832, 21.847], [6.711, 5.346, 17.669], [0.769, 1.83, 23.376], [3.416, 0.16, 19.197], [6.342, 0.241, 14.565], [3.576, 8.835, 23.322], [3.574, 5.336, 23.324], [4.871, 0.08, 22.952], [3.52, 3.47, 19.119], [5.094, 3.986, 17.848], [6.284, 1.98, 17.528], [7.799, 2.209, 16.042], [10.17, 1.149, 14.44], [2.329, 8.76, 19.713], [4.203, 0.717, 14.478], [3.621, 7.082, 21.365], [4.802, 9.16, 18.964], [6.016, 5.33, 23.375], [5.486, 6.822, 18.417], [8.825, 5.333, 23.329], [7.52, 3.507, 18.07], [9.014, 3.312, 19.338], [1.09, 3.583, 21.563], [7.677, 8.704, 19.692], [1.092, 7.083, 21.562], [0.769, 8.832, 23.375], [10.122, 7.082, 22.955], [10.59, 6.892, 17.684], [7.6, 1.79, 19.846], [9.161, 7.007, 19.232], [0.574, 8.788, 15.814], [0.799, 4.97, 17.274], [4.87, 3.58, 22.953], [8.871, 0.082, 21.37], [9.963, 1.656, 18.86], [8.827, 1.834, 23.33], [8.872, 7.081, 21.371], [1.261, 8.744, 17.662], [2.84, 5.379, 19.665], [7.458, 1.832, 21.855], [5.664, 5.723, 15.902], [2.302, 0.741, 14.796], [4.734, 1.65, 18.826], [3.62, 0.082, 21.366], [6.343, 0.082, 21.563], [10.123, 0.08, 22.954], [1.092, 0.082, 21.559], [2.206, 5.334, 21.849], [3.712, 7.251, 19.231], [6.017, 1.831, 23.38], [7.459, 8.832, 21.852], [8.776, 0.136, 19.259], [6.345, 7.081, 21.562], [10.121, 3.581, 22.956], [8.826, 8.834, 23.328], [6.506, 8.669, 17.936], [3.618, 3.582, 21.368], [0.768, 5.332, 23.377], [6.518, 2.124, 12.198], [4.161, 7.189, 15.876], [8.55, 0.699, 11.914], [7.145, 0.15, 17.936], [8.17, 1.416, 13.888], [7.954, 7.087, 17.66], [8.549, 3.572, 14.127], [2.47, 1.443, 11.826], [5.171, 8.887, 16.083], [7.066, 5.117, 14.36], [1.042, 2.16, 15.374], [3.135, 5.936, 14.83], [7.65, 8.859, 16.072], [8.325, 6.512, 13.901], [8.217, 5.019, 16.183], [4.172, 4.092, 15.67], [0.636, 9.909, 13.983], [9.363, 7.358, 15.714]]}, "run_times": ["melt and quench of 2 cells with the learned potential PET-MAD, 64 runs (162 atoms): 2,270 to 4,951 s each on 4 vCPUs (AMD EPYC, Intel Xeon).", "r²SCAN relaxation, 128 runs (162 atoms): 87 to 965 s each on 16 vCPUs (AMD EPYC, Intel Xeon).", "HSE06 single point, 4 runs (162 atoms): 624 to 1,263 s each on 16 vCPUs (AMD EPYC, Intel Xeon)."]}